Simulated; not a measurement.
{"formula": "Ba2Sc2O5", "space_group": "P4/mmm", "property": "relaxed structure and formation energy", "method": {"name": "r²SCAN", "program": "dft", "known_error": "On oxides and halides in our tests, it missed measured formation enthalpies by 0.07 eV per atom and volumes by 1% on average. Its competing phases and elements may have used any of our builds. Put on one zero, their energies agreed within 0.13 meV per atom in nine of ten, but about one magnetic run in fifty ended in another state."}, "notes": ["A learned potential took the relaxation's first steps, and DFT finished it. No distortion of lower symmetry was looked for, except any that an order of spins or orbitals brings, so the crystal may be unstable against one.", "The hull is built from a list of measured and predicted phases of these elements, in the same method. Most of those were relaxed by a learned potential and then loosely by DFT, which in a few left the potential's cell as it was.", "In our tests the cohesive energies of 22 transition metals missed by 0.4 eV per atom on average, and a compound carries its elements' errors in proportion.", "A label such as Ba1 counts that element's sites, in the structure's order.", "The formation energy is relative to bcc Ba, hcp Sc (ferromagnetic in r²SCAN, unlike the real metal; the moments lower that metal by about 40 meV per Sc atom) and O₂ molecules.", "The relaxed crystal is itself among the listed phases, one from the Materials Project.", "The gap in r²SCAN is typically 20 to 30% too narrow, by our tests."], "structure": {"cell": {"a": 4.143, "c": 8.227}, "sites": [["Ba", "1a", 0, 0, 0], ["Ba", "1b", 0, 0, 0.5], ["Sc", "2h", 0.5, 0.5, 0.2389], ["O", "1c", 0.5, 0.5, 0], ["O", "4i", 0, 0.5, 0.2791]], "relaxed_in": "r²SCAN", "before_relaxation": {"source": "a calculated one from the Alexandria database", "space_group": "P4/mmm", "cell": {"a": 4.181, "c": 8.325}, "sites": [["Ba", "1a", 0, 0, 0], ["Ba", "1b", 0, 0, 0.5], ["Sc", "2h", 0.5, 0.5, 0.238], ["O", "1c", 0.5, 0.5, 0], ["O", "4i", 0, 0.5, 0.2788]]}}, "values": {"formation_energy_eV_per_atom": -3.394, "energy_above_hull_meV_per_atom": 48, "cohesive_energy_eV_per_atom": 6.32, "band_gap_eV": 1.92, "gap_is_direct": true, "least_direct_gap_eV": 1.92, "density_g_per_cm3": 5.23, "volume_Å3_per_atom": 15.69, "magnetic_order": "none", "dimensions_of_bonding": 3, "is_polar": false, "nearest_neighbours_Å": {"Sc–O": 1.97, "Ba–O": 2.76}, "neighbours": {"Ba1": "12 O (4 at 2.93 and 8 at 3.09 Å) [BaO₁₂ cuboctahedron]", "Ba2": "8 O at 2.76 Å [distorted BaO₈ cube]", "Sc": "5 O (1 at 1.97 and 4 at 2.10 Å) [ScO₅ square pyramid]", "O1": "2 Sc at 1.97 Å (180° apart) and 4 Ba at 2.93 Å", "O2": "2 Sc at 2.10 Å (162° apart) and 4 Ba (2 at 2.76 and 2 at 3.09 Å)"}, "shortest_distances_of_other_pairs_Å": {"Ba–Sc": 3.53, "Sc–Sc": 3.93}, "lowest_mixture_of_other_formulas": [{"formula": "Ba3Sc4O9", "space_group": "R-3", "share_of_atoms": 0.593, "formation_energy_eV_per_atom": -3.522, "structure_is_by_analogy": true}, {"formula": "Ba3Sc2O6", "space_group": "I4/mmm", "share_of_atoms": 0.407, "formation_energy_eV_per_atom": -3.325, "structure_is_from": "OQMD"}], "energy_above_that_mixture_meV_per_atom": 48}, "notes_on_the_results": {"notes": ["Through its 12 O, Ba1 shares faces with 6 Ba and 8 Sc, and corners with 12 Ba. Through its 8 O, Ba2 shares faces with 2 Ba, edges with 4 Ba and 8 Sc, and corners with 8 Ba. Through its 5 O, Sc shares faces with 4 Ba, edges with 4 Ba, and corners with 5 Sc (Sc–O–Sc 162 to 180°).", "Another structure of this formula, one from the Materials Project in space group Pbam, lies 29 meV per atom below the crystal. That structure has a formation energy of −3.423 eV per atom and 15.6 Å³ per atom, and is listed with 18 atoms in its primitive cell. On its own mesh of k-points, that structure's gap is 3.2 eV in r²SCAN.", "No moments survive from a start with parallel spins.", "The band gap is direct, at M."]}, "run_times": {"relaxation_and_ground_state": ["The learned potential PET-MAD, first guess at the structure, which DFT may not use (9 atoms): 17 s on 4 vCPUs (Intel Xeon).", "r²SCAN single point, 2 runs (9 atoms): 9 s (64 k-points, spin-polarised) and 9 s (294 k-points) on 4 vCPUs (AMD EPYC).", "r²SCAN relaxation (9 atoms, 64 k-points, 5 steps): 9 s on 4 vCPUs (AMD EPYC).", "r²SCAN single point with band energies, 2 runs (9 atoms, 64 k-points): 7 s (bands at 3 k-points) and 9 s (bands at 64 k-points) on 4 vCPUs (AMD EPYC).", "Together these used 4.0 vCPU-minutes."]}}